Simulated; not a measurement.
{"formula": "LiAgMnCl6", "space_group": "P-31c", "property": "electric field gradients and quadrupole couplings", "method": {"name": "r²SCAN+U (U = 1.7 eV on Mn)", "program": "dft", "known_error": "In our tests on 74 crystals, none a known magnet or with a U, 83 quadrupole couplings lay typically 10% from the measured ones, but small ones can be far off, and in four salts with nearly degenerate d orbitals Fe's Mössbauer splittings were mostly 1.6 to 3 times too large."}, "notes": ["The gradients are for atoms at rest. Vzz is the tensor's principal value of largest size. A coupling is the size of eQVzz/h, for the isotope's tabulated quadrupole moment Q (Stone, IAEA, INDC(NDS)-0833, 2021).", "The gradients are those of the magnetic state, whose order, uneven filling of the orbitals or slight distortion can give a site a gradient or an asymmetry that the structure's symmetry forbids. Where it makes a site's atoms differ, the largest is given. An NQR line leaves out the hyperfine field of that order, which would split it.", "The remaining notes are on the crystal's structure and ground state.", "In our tests on five chlorides and bromides, the gap in r²SCAN with a U was up to 1.5 eV too narrow.", "r²SCAN+U can choose the wrong magnetic order, or give one to a crystal that really has none."], "caution": "The crystal's structure or ground state is in some doubt; see the notes after the results.", "structure": {"cell": {"a": 6.222, "c": 11.49}, "sites": [["Li", "2c", "1/3", "2/3", 0.25], ["Ag", "2b", 0, 0, 0], ["Mn", "2d", "2/3", "1/3", 0.25], ["Cl", "12i", 0.0239, 0.3653, 0.6333]], "relaxed_in": "r²SCAN+U (U = 1.7 eV on Mn)", "starting_structure": "a calculated one from the Alexandria database"}, "values": {"sites": {"Li": {"Vzz_1e21_V_per_m2": 0.011, "asymmetry": 0.0, "isotope": "7Li", "quadrupole_coupling_size_MHz": 0.01, "highest_NQR_line_MHz": 0.005}, "Ag": {"Vzz_1e21_V_per_m2": -1.75, "asymmetry": 0.0}, "Mn": {"Vzz_1e21_V_per_m2": -0.114, "asymmetry": 0.0, "isotope": "55Mn", "quadrupole_coupling_size_MHz": 0.909, "highest_NQR_line_MHz": 0.273}, "Cl": {"Vzz_1e21_V_per_m2": 19.4, "asymmetry": 0.43, "Vzz_axis": "towards a neighbouring Mn", "isotope": "35Cl", "quadrupole_coupling_size_MHz": 38.4, "highest_NQR_line_MHz": 19.8}}}, "ground_state": {"method": "r²SCAN+U", "program": "dft", "energy_above_hull_meV_per_atom": 33, "magnetic_order": "ferromagnetic", "kind_of_order_is_decided_in_this_method": false}, "notes_on_the_results": {"notes": ["By Löwdin's projections, Cl's p orbital along the axis of Vzz holds 1.63 electrons, and the two across it 1.93 each on average. These counts move charge from anions to cations, so they compare only between sites with like neighbours, and to about 0.03 electron. In our tests such counts followed large changes of a gradient, but not always those of about 10%.", "The remaining notes are on the crystal's structure and ground state.", "The magnetic order is undecided, since the lowest states are too close to rank with confidence.", "The gap depends on the order: in r²SCAN+U and on the same k-points, another state, with opposed spins and no net moment, has a gap that is 0.14 eV wider.", "The electrons with a U may settle in several states, and this is the lowest that a search found in this cell."]}, "run_times": {"this_property": ["r²SCAN+U single point with electric field gradients (18 atoms, 144 k-points, spin-polarised): 46 s on 16 vCPUs (Intel Xeon).", "r²SCAN+U single point (18 atoms, 144 k-points, spin-polarised): 26 s on 16 vCPUs (AMD EPYC).", "Together these used 19 vCPU-minutes."]}}